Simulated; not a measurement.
{"formula": "Mg4Ir7Ge6", "space_group": "Im-3m", "property": "Bader charges", "method": {"name": "r²SCAN, with Bader's analysis of the density", "program": "our DFT code", "known_error": "In our tests on over 100 crystals, our DFT code's and VASP's mean charges of an element differed by 0.01 e in the median, and by about 0.3 e at most, in perchlorates, where our DFT code's match a calculation with all the electrons."}, "notes": ["A Bader charge is not an oxidation state: in a salt it's usually smaller, and in an alloy it also counts how the atoms share the space.", "Our own script averages the atoms' charges, and gives any maximum of the density on a bond between two like atoms of a non-metal or metalloid to those atoms.", "Electrons between the atoms, as in an electride, count as an atom's unless the density has a maximum there.", "The values leave out spin–orbit coupling."], "values": {"mean_charges_e": {"Mg": 1.67, "Ir": -1.03, "Ge": 0.08}, "mean_basin_volumes_Å3": {"Mg": 5.5, "Ir": 21.0, "Ge": 16.0}}, "structure": {"cell": {"a": 8.094}, "sites": [["Mg", "8c", 0.25, 0.25, 0.25], ["Ir", "2a", 0, 0, 0], ["Ir", "12d", 0.25, 0, 0.5], ["Ge", "12e", 0.3095, 0, 0]], "relaxed_in": "r²SCAN", "starting_structure": "a calculated one from the Alexandria database"}, "ground_state": {"method": "r²SCAN", "program": "our DFT code", "energy_above_hull_meV_per_atom": 0, "magnetic_order": "none"}, "run_times": {"this_property": ["Our DFT code, r²SCAN single point with Bader charges (17 atoms, 7×7×7 k-mesh): 39 s on 4 vCPUs (AMD EPYC)."]}}